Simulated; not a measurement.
{"formula": "CaLa3Co", "space_group": "Pm-3m", "property": "magnetic ground state among collinear orders", "method": {"name": "r²SCAN", "program": "dft", "known_error": "On metals of V to Ni other than oxides and halides in our tests, it told rightly whether a magnet has a net moment or is an antiferromagnet in 82 of 96, made strong magnets' net moments 14% too large on average, and gave moments to 13 of 22 that have no magnetic order. Its competing phases and elements may have used any of our builds. Put on one zero, their energies agreed within 0.13 meV per atom in nine of ten, but about one magnetic run in fifty ended in another state."}, "notes": ["The moments are spins alone, and a site's is that within a sphere whose radius is about 0.4 of its atom's shortest bond.", "r²SCAN puts the magnetic metals Cr, Fe and Co too low in energy beside many of their compounds, so one that has been made can seem unstable, most of all where that element is among its competing phases.", "Plain r²SCAN's moments in the antiferromagnetic metals that we tested were about right where the measured ones are large, but 1 to 2 μB too high where those are about 2 μB or less. Plain r²SCAN also gives moments, small or large, to many metals that have no magnetic order."], "caution": "Some of these results are doubtful; see the notes after them.", "values": {"magnetic_order": "antiferromagnetic", "kind_of_order_is_decided_in_this_method": true, "net_moment_μB_per_formula_unit": 0.0, "site_moments_μB": {"Co": [0.77, -0.77]}, "list_of_orders": [{"order": "the ground state's order (spins opposed in all of the Co–Co pairs at 5.56 Å)", "energy_meV_per_magnetic_atom": -32}, {"order": "no moments", "energy_meV_per_magnetic_atom": 0}]}, "structure": {"cell": {"a": 5.589}, "sites": [["Ca", "1a", 0, 0, 0], ["La", "3c", 0, 0.5, 0.5], ["Co", "1b", 0.5, 0.5, 0.5]], "relaxed_in": "r²SCAN", "starting_structure": "a calculated one from the Alexandria database"}, "ground_state": {"method": "r²SCAN", "program": "dft", "energy_above_hull_meV_per_atom": 73}, "notes_on_the_results": {"notes": ["By their coarse meshes of k-points, the list's energies can be several meV off.", "Spins are opposed in all of the Co–Co pairs at 5.59 Å and in none at 7.90 Å. The spins form alternating (111) layers, 3.2 Å apart.", "This is the lowest state found from eight collinear starts. The list's distances and energies, per Co, are from rougher runs with fewer k-points, on the structure relaxed from parallel spins. With the two compared states relaxed and with the full k-points, this state lies 33 meV per Co below the state without moments."]}}